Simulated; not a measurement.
{"formula": "Hf3Cu2Ga4", "space_group": "Cm", "property": "relaxed structure and formation energy", "method": {"name": "r²SCAN", "program": "dft", "known_error": "On alloys and other crystals with few anions or none in our tests, it missed measured formation enthalpies by 0.05 eV per atom and volumes by 1.5% on average. Its competing phases and elements may have used any of our builds. Put on one zero, their energies agreed within 0.13 meV per atom in nine of ten, but about one magnetic run in fifty ended in another state."}, "notes": ["A learned potential took the relaxation's first steps, and DFT finished it. No distortion of lower symmetry was looked for, except any that an order of spins or orbitals brings, so the crystal may be unstable against one.", "The values with spin–orbit coupling rest on a further run, with no atom moved. All the others leave it out.", "The hull is built from a list of measured and predicted phases of these elements, in the same method. Most of those were relaxed by a learned potential and then loosely by DFT, which in a few left the potential's cell as it was.", "In our tests the cohesive energies of 22 transition metals missed by 0.4 eV per atom on average, and a compound carries its elements' errors in proportion.", "The states at the Fermi level are averaged over about 0.1 eV.", "A label such as Hf1 counts that element's sites, in the structure's order.", "The formation energy is relative to hcp Hf, fcc Cu and α-Ga.", "Our list of phases has no other structure of this formula, so none was compared.", "The relaxed crystal is itself among the listed phases, one from the Materials Project."], "values": {"formation_energy_eV_per_atom": -0.462, "energy_above_hull_meV_per_atom": 19, "cohesive_energy_eV_per_atom": 4.71, "band_gap_eV": 0.0, "states_at_fermi_level_per_eV_per_atom": 0.42, "unenhanced_sommerfeld_coefficient_mJ_per_K2_per_mol_of_atoms": 0.98, "density_g_per_cm3": 10.72, "volume_Å3_per_atom": 16.21, "magnetic_order": "none", "formation_energy_with_spin_orbit_eV_per_atom": -0.461, "band_gap_with_spin_orbit_eV": 0.0, "states_at_fermi_level_with_spin_orbit_per_eV_per_atom": 0.42, "dimensions_of_bonding": 3, "is_polar": true, "nearest_neighbours_Å": {"Cu–Ga": 2.37, "Ga–Ga": 2.49, "Hf–Cu": 2.82, "Hf–Ga": 2.82}, "neighbours": {"Hf1": "5 Cu (2 at 2.83, 2 at 2.93 and 1 at 3.10 Å), 7 Ga at 2.84 to 3.03 Å and 4 Hf (1 at 3.20, 1 at 3.29 and 2 at 3.70 Å)", "Hf2": "6 Ga at 2.82 to 2.99 Å, 6 Cu at 2.82 to 3.11 Å and 4 Hf (1 at 3.20, 1 at 3.28 and 2 at 3.70 Å)", "Hf3": "8 Ga at 2.82 to 3.13 Å, 4 Cu (1 at 2.90, 1 at 2.99 and 2 at 3.02 Å) and 4 Hf (1 at 3.28, 1 at 3.31 and 2 at 3.70 Å)", "Hf4 and Hf5": "9 Ga at 2.82 to 3.23 Å, 3 Cu at 2.86 to 3.02 Å and 4 Hf at 3.25 to 3.69 Å", "Hf6": "9 Ga at 2.84 to 3.22 Å, 3 Cu (2 at 2.85 and 1 at 2.92 Å) and 4 Hf (1 at 3.29, 1 at 3.31 and 2 at 3.70 Å)", "Cu1 and Cu2": "4 Ga at 2.37 to 2.60 Å and 6 Hf at 2.85 to 3.02 Å", "Cu3 and Cu4": "3 Ga at 2.39 to 2.62 Å, 1 Cu at 2.45 Å and 6 Hf at 2.82 to 3.11 Å", "Ga1 and Ga6": "1 Cu at 2.41 Å, 3 Ga (2 at 2.49 and 1 at 2.80 to 2.82 Å) and 6 Hf at 2.84 to 3.23 Å", "Ga2 and Ga4": "3 Ga at 2.49 to 2.52 Å, 1 Cu at 2.59 to 2.60 Å and 6 Hf at 2.87 to 3.16 Å", "Ga3 and Ga7": "3 Cu at 2.39 to 2.62 Å, 1 Ga at 2.52 to 2.53 Å and 6 Hf at 2.82 to 3.03 Å", "Ga5 and Ga8": "2 Cu at 2.37 to 2.38 Å, 2 Ga at 2.52 to 2.82 Å and 6 Hf at 2.82 to 3.12 Å"}, "lowest_mixture_of_other_formulas": [{"formula": "Hf2CuGa3", "space_group": "Cm", "share_of_atoms": 0.667, "formation_energy_eV_per_atom": -0.489, "structure_is_from": "the Materials Project"}, {"formula": "HfCuGa", "space_group": "P6_3mc", "share_of_atoms": 0.333, "formation_energy_eV_per_atom": -0.467, "structure_is_from": "Alexandria"}], "energy_above_that_mixture_meV_per_atom": 19}, "structure": {"cell": {"a": 9.78, "b": 4.093, "c": 14.855, "beta": 101.17}, "sites": [["Hf", "2a", 0, 0, 0], ["Hf", "2a", 0.109, 0, 0.8101], ["Hf", "2a", 0.3314, 0, 0.6704], ["Hf", "2a", 0.4444, 0, 0.4743], ["Hf", "2a", 0.666, 0, 0.3368], ["Hf", "2a", 0.7772, 0, 0.1399], ["Cu", "2a", 0.0212, 0, 0.6096], ["Cu", "2a", 0.3533, 0, 0.2741], ["Cu", "2a", 0.4317, 0, 0.8677], ["Cu", "2a", 0.6781, 0, 0.9414], ["Ga", "2a", 0.1125, 0, 0.1978], ["Ga", "2a", 0.1501, 0, 0.4724], ["Ga", "2a", 0.2891, 0, 0.9972], ["Ga", "2a", 0.4816, 0, 0.1372], ["Ga", "2a", 0.6201, 0, 0.6731], ["Ga", "2a", 0.7799, 0, 0.5339], ["Ga", "2a", 0.8208, 0, 0.809], ["Ga", "2a", 0.9533, 0, 0.3351]], "relaxed_in": "r²SCAN", "before_relaxation": {"source": "a calculated one from the Materials Project", "space_group": "Cm", "cell": {"a": 9.85, "b": 4.115, "c": 14.912, "beta": 100.26}, "sites": [["Hf", "2a", 0, 0, 0], ["Hf", "2a", 0.1085, 0, 0.8083], ["Hf", "2a", 0.3327, 0, 0.67], ["Hf", "2a", 0.4415, 0, 0.4732], ["Hf", "2a", 0.6652, 0, 0.3367], ["Hf", "2a", 0.7748, 0, 0.1402], ["Cu", "2a", 0.0148, 0, 0.6095], ["Cu", "2a", 0.3478, 0, 0.2751], ["Cu", "2a", 0.4327, 0, 0.8659], ["Cu", "2a", 0.6769, 0, 0.9412], ["Ga", "2a", 0.109, 0, 0.1979], ["Ga", "2a", 0.1462, 0, 0.4715], ["Ga", "2a", 0.2897, 0, 0.9977], ["Ga", "2a", 0.4787, 0, 0.1377], ["Ga", "2a", 0.6217, 0, 0.6696], ["Ga", "2a", 0.7761, 0, 0.5327], ["Ga", "2a", 0.8196, 0, 0.8077], ["Ga", "2a", 0.953, 0, 0.3342]]}}, "notes_on_the_results": {"notes": ["No lower state came from starting with parallel or opposed spins."]}, "run_times": {"relaxation_and_ground_state": ["The learned potential PET-MAD, first guess at the structure, which DFT may not use (18 atoms): 12 s on 4 vCPUs (AMD EPYC).", "r²SCAN single point, 5 runs (18 atoms): from 45 s (120 k-points, light settings) to 3.1 min (120 k-points, spin-polarised, light settings) on 4 vCPUs (Intel Xeon), summing to 8.5 min.", "r²SCAN single point, 2 runs (18 atoms, 120 k-points, spin-polarised, light settings): 4 s each on one H100 GPU.", "r²SCAN single point, 5 runs: from 38 s (18 atoms, 400 k-points) to 3.7 min (36 atoms, 60 k-points, spin-polarised, light settings) on 16 vCPUs, summing to 9.6 min.", "r²SCAN relaxation (18 atoms, 144 k-points, 5 steps): 61 s on 16 vCPUs (Intel Xeon).", "r²SCAN single point with band energies (18 atoms, 160 k-points, bands at 232 k-points): 5 s on one H100 GPU.", "r²SCAN single point with density of states (18 atoms, 98 k-points, 784-point k-mesh for the density of states): 67 s on 16 vCPUs (Intel Xeon).", "r²SCAN+SOC single point with density of states (18 atoms, 98 k-points, 784-point k-mesh for the density of states): 3.0 min on 16 vCPUs (AMD EPYC).", "Together these used 4.5 vCPU-hours and 13 s of an H100."]}}